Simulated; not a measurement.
{"formula": "Co2NiRh", "space_group": "I4/mmm", "property": "Bader charges", "method": {"name": "r²SCAN, with Bader's analysis of the density", "program": "our DFT code", "known_error": "In our tests on over 100 crystals, our DFT code's and VASP's mean charges of an element differed by 0.01 e in the median, and by about 0.3 e at most, in perchlorates, where our DFT code's match a calculation with all the electrons."}, "notes": ["A Bader charge is not an oxidation state: in a salt it's usually smaller, and in an alloy it also counts how the atoms share the space.", "Our own script averages the atoms' charges, and gives any maximum of the density on a bond between two like atoms of a non-metal or metalloid to those atoms.", "Electrons between the atoms, as in an electride, count as an atom's unless the density has a maximum there.", "The remaining notes are on the crystal's structure and ground state.", "r²SCAN puts the magnetic metals Cr, Fe and Co too low in energy beside many of their compounds, so one that has been made can seem unstable, most of all where that element is among its competing phases.", "r²SCAN can give a metal moments that are too large, or that the real one lacks, and can choose the wrong order."], "caution": "The crystal's structure or ground state is in some doubt; see the notes after the results.", "values": {"mean_charges_e": {"Co": 0.27, "Ni": -0.04, "Rh": -0.51}, "mean_basin_volumes_Å3": {"Co": 10.5, "Ni": 10.9, "Rh": 15.0}}, "structure": {"cell": {"a": 3.623, "c": 7.164}, "sites": [["Co", "4d", 0, 0.5, 0.25], ["Ni", "2a", 0, 0, 0], ["Rh", "2b", 0, 0, 0.5]], "relaxed_in": "r²SCAN", "starting_structure": "a calculated one from the Alexandria database"}, "ground_state": {"method": "r²SCAN", "program": "our DFT code", "energy_above_hull_meV_per_atom": 23, "magnetic_order": "ferromagnetic"}, "notes_on_the_results": {"notes": ["The remaining notes are on the crystal's structure and ground state.", "The ground state leaves out spin–orbit coupling, which is strong on Rh, and can change or remove the moments, and with them the order and any gap."]}, "run_times": {"this_property": ["Our DFT code, r²SCAN single point with Bader charges (4 atoms, 4,500 k-points, spin-polarised): 2.6 min on 4 vCPUs (Intel Xeon)."]}}